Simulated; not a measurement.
{"formula": "C10H10N4O6", "space_group": "Fdd2", "property": "electric field gradients and quadrupole couplings", "method": {"name": "r²SCAN+rVV10", "program": "dft", "known_error": "In our tests on 74 crystals, 83 quadrupole couplings of various elements lay typically 10% from the measured ones, and within 25% four times in five, though small ones can be far off."}, "notes": ["The gradients are for atoms at rest. Vzz is the tensor's principal value of largest size. A coupling is the size of eQVzz/h, for the isotope's tabulated quadrupole moment Q (Stone, IAEA, INDC(NDS)-0833, 2021). A site's number counts its element's sites in the structure's order.", "Our tests had no ²H, and no ¹⁴N in a molecule. Where water or a CH₃, NH₃ or NH₄ group turns, a measured coupling is an average, and can be far smaller.", "The remaining notes are on the crystal's structure and ground state.", "In a crystal of molecules, the gap in r²SCAN+rVV10 was typically 35 to 45% narrower than by G₀W₀ in our tests."], "caution": "Some of these results are doubtful; see the notes after them.", "values": {"sites": {"C1": {"Vzz_1e21_V_per_m2": 3.57, "asymmetry": 0.3}, "C2": {"Vzz_1e21_V_per_m2": 3.31, "asymmetry": 0.31}, "C3": {"Vzz_1e21_V_per_m2": 3.07, "asymmetry": 0.22}, "C4": {"Vzz_1e21_V_per_m2": -3.47, "asymmetry": 0.88}, "C5": {"Vzz_1e21_V_per_m2": -3.83, "asymmetry": 0.82}, "H1": {"Vzz_1e21_V_per_m2": 2.69, "asymmetry": 0.05, "isotope": "2H", "quadrupole_coupling_size_MHz": 0.186, "highest_NQR_line_MHz": 0.142}, "H2": {"Vzz_1e21_V_per_m2": 2.69, "asymmetry": 0.07, "isotope": "2H", "quadrupole_coupling_size_MHz": 0.186, "highest_NQR_line_MHz": 0.143}, "H3": {"Vzz_1e21_V_per_m2": 1.82, "asymmetry": 0.18, "isotope": "2H", "quadrupole_coupling_size_MHz": 0.126, "highest_NQR_line_MHz": 0.1}, "H4": {"Vzz_1e21_V_per_m2": 2.69, "asymmetry": 0.07, "isotope": "2H", "quadrupole_coupling_size_MHz": 0.186, "highest_NQR_line_MHz": 0.143}, "H5": {"Vzz_1e21_V_per_m2": 2.8, "asymmetry": 0.06, "isotope": "2H", "quadrupole_coupling_size_MHz": 0.193, "highest_NQR_line_MHz": 0.148}, "O1": {"Vzz_1e21_V_per_m2": 21.7, "asymmetry": 0.64, "isotope": "17O", "quadrupole_coupling_size_MHz": 13.4, "highest_NQR_line_MHz": 3.77}, "O2": {"Vzz_1e21_V_per_m2": 21.4, "asymmetry": 0.87, "isotope": "17O", "quadrupole_coupling_size_MHz": 13.3, "highest_NQR_line_MHz": 3.58}, "O3": {"Vzz_1e21_V_per_m2": 21.2, "asymmetry": 0.93, "isotope": "17O", "quadrupole_coupling_size_MHz": 13.1, "highest_NQR_line_MHz": 3.51}, "N1": {"Vzz_1e21_V_per_m2": 0.29, "asymmetry": 0.12, "Vzz_axis": "towards a neighbouring O", "isotope": "14N", "quadrupole_coupling_size_MHz": 0.144, "highest_NQR_line_MHz": 0.112}, "N2": {"Vzz_1e21_V_per_m2": -2.32, "asymmetry": 0.72, "Vzz_axis": "towards a neighbouring H", "isotope": "14N", "quadrupole_coupling_size_MHz": 1.15, "highest_NQR_line_MHz": 1.07}}}, "structure": {"cell": {"a": 23.368, "b": 27.075, "c": 3.499}, "sites": [["C", "16b", 0.0312, 0.0038, 0], ["C", "16b", 0.054, 0.0494, 0.1074], ["C", "16b", 0.0681, 0.4658, 0.3896], ["C", "16b", 0.1124, 0.0559, 0.1001], ["C", "16b", 0.1238, 0.2247, 0.131], ["H", "16b", 0.0271, 0.0796, 0.2023], ["H", "16b", 0.0522, 0.43, 0.299], ["H", "16b", 0.0588, 0.2762, 0.2232], ["H", "16b", 0.0929, 0.1978, 0.0339], ["H", "16b", 0.1168, 0.34, 0.4307], ["O", "16b", 0.0073, 0.2061, 0.7337], ["O", "16b", 0.0296, 0.3589, 0.9616], ["O", "16b", 0.0614, 0.1438, 0.5941], ["N", "16b", 0.013, 0.1631, 0.5945], ["N", "16b", 0.1034, 0.269, 0.2347]], "relaxed_in": "r²SCAN+rVV10", "starting_structure": "a measured one from the Crystallography Open Database"}, "ground_state": {"method": "r²SCAN+rVV10", "program": "dft", "energy_above_hull_meV_per_atom": 453, "magnetic_order": "none"}, "notes_on_the_results": {"notes": ["By Löwdin's projections, N1's p orbital along the axis of Vzz holds 0.98 electrons, and the two across it 1.07 each on average; N2's p orbital along the axis of Vzz holds 1.37 electrons, and the two across it 1.26 each on average. These counts move charge from anions to cations, so they compare only between sites with like neighbours, and to about 0.03 electron. In our tests an imbalance of under 0.2 electron followed the gradient poorly.", "Where the asymmetry is near 1, Vzz's sign and axis say little."]}, "run_times": {"this_property": ["r²SCAN+rVV10 single point with electric field gradients (60 atoms, 96 k-points): 35 s on 16 vCPUs (AMD EPYC).", "r²SCAN+rVV10 single point (60 atoms, 96 k-points): 44 s on 16 vCPUs (AMD EPYC).", "Together these used 21 vCPU-minutes."]}}